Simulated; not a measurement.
{"material": "amorphous Hf₈₄Lu₁₆ oxynitride with 50% N", "nominal_atomic_percent": {"Hf": 33.12, "Lu": 6.31, "N": 30.28, "O": 30.28}, "how_its_cells_were_made": "The learned potential PET-MAD-S 1.6 cooled 6 melts of about 100 atoms (starting temperature 4400 to 4500 K) at 97 to 300 K/ps, with its pressure corrected to DFT's, to 45% of their starting temperature, and then to 300 K in a few ps. VASP, in r²SCAN+rVV10 without spin, then relaxed each glass's atoms and volume at 0 K. Springs kept the hot anions from pairing. So fast a quench leaves more disorder than a real glass has, and the composition may really crystallise or unmix.", "cells": 6, "density": {"method": "The volume that VASP's r²SCAN+rVV10 gave after the learned potential's quench.", "known_error": "It was 4% from the measured density (root mean square) in 45 oxide glasses and dense films.", "g_per_cm3": 10.2}, "thermal_conductivity": {"method": "Calculated by the harmonic theory of Allen and Feldman, in r²SCAN+rVV10 without spin, by our plane-wave PAW DFT code. That relaxed each cell's atoms again at its volume, to 0.003 eV/Å, and found its force constants by perturbation theory, at 500 eV and Γ. They were interpolated to 4×4×4 wavevectors, with the long-ranged forces of the Born charges. A mode's diffusivity sums its couplings to the others by the heat flux, and we gave that sum's delta function a Gaussian's standard deviation of 1.1 meV, which is four spacings of the lower half of the modes. The modes have Bose–Einstein statistics, and the structure is frozen at every temperature. Anharmonicity, the long free paths of sound waves, any electrons' heat and a film's interfaces are left out.", "known_error": "It usually reads low, and it failed its check on films. For about 55 bulk oxide glasses at room temperature, it gave a median 0.8 of the measured value, and 0.65 to 1.1 for eight in ten. About a quarter of those were measured as diffusivities, which we multiplied by our own heat capacities. For 19 oxide and nitride films the median was 0.8 too, but that range was 0.5 to 1.6, and it predicted the changes between one laboratory's films no better than assuming none. In–Zn and In–Ga–Zn oxides read 0.45 to 0.75, and no oxide of Hf or Zr could be checked. Other temperatures are nearly unchecked, and the cold values can be much lower still, as Si₃N₄'s was at 100 K.", "numerical_tests": "In tests on three to fourteen oxide cells each, other k-points, a higher cutoff or HSE06 moved the value at 300 K by under 2%. Twice the atoms moved Al₂O₃'s by 2%, and SiO₂'s by −1 ± 8%. VASP's force constants, with our own sum, agreed within 3% in two cells.", "cautions": ["Some of these results are doubtful; see the notes after them."], "at_300_k_w_per_m_k": 0.819, "its_standard_error_over_the_cells": 0.006, "by_cell_at_300_k_w_per_m_k": {"1": 0.803, "2": 0.817, "3": 0.843, "4": 0.809, "5": 0.831, "6": 0.815}, "thermal_diffusivity_at_300_k_mm2_per_s": 0.334, "by_temperature_w_per_m_k": {"100 K": 0.423, "150 K": 0.566, "200 K": 0.677, "250 K": 0.76, "300 K": 0.819, "400 K": 0.895, "500 K": 0.937, "600 K": 0.962}, "notes_on_the_results": {"cautions": ["In cell 2, the Bragg reflections are near or over our limit for a glass, so there may be some crystalline order.", "In cell 3, some interpolated modes away from Γ are imaginary, and are left out."]}}, "minimum_thermal_conductivity": {"method": "Cahill and Pohl's formula, for comparison, with the speeds of sound from Voigt's averages of VASP's r²SCAN+rVV10 elastic constants. For those a learned potential proposed how the ions follow a strain.", "known_error": "For about 75 oxides and nitrides, the value at 300 K was a median 1.0 times the measured one, and 0.7 to 1.6 for eight in ten. Such cells' Young's moduli average about a fifth under the measured ones, so the speeds are probably a tenth low.", "longitudinal_and_transverse_speeds_km_per_s": [4.67, 2.44], "at_300_k_w_per_m_k": 0.88, "at_high_temperature_w_per_m_k": 0.97}, "thermodynamics": {"method": "Our harmonic sums over the same r²SCAN+rVV10 modes of our DFT code, at constant volume.", "known_error": "They weren't checked against measurements. They leave out anharmonicity, expansion, the glass transition and the configurational entropy.", "heat_capacity_j_per_g_k": {"100 K": 0.109, "150 K": 0.156, "200 K": 0.192, "250 K": 0.22, "300 K": 0.241, "400 K": 0.267, "500 K": 0.282, "600 K": 0.291}, "vibrational_entropy_at_300_k_j_per_k_and_mole_of_atoms": 21.6, "zero_point_energy_mev_per_atom": 65.6}, "vibrations": {"method": "Our sums over the same harmonic r²SCAN+rVV10 modes and Allen–Feldman diffusivities of our DFT code, with the cells pooled. A participation ratio is 1 where all atoms share a mode's energy equally.", "known_error": "They weren't checked against measurements. In four cells of various glasses, VASP's wavenumbers agreed within about 5 cm⁻¹ (root mean square). So small a cell describes the lowest band poorly, and overstates a localised mode's participation ratio.", "columns": ["per cent of the modes", "their mean diffusivity in mm²/s", "per cent of the conductivity at 300 K", "their mean participation ratio at Γ", "per cent of the infrared intensity at Γ, by the Born charges of every cell"], "by_wavenumber_per_cm": {"0 to 50": [2.2, 0.754, 6.6, 0.19, 0.2], "50 to 100": [10.0, 0.438, 16.9, 0.26, 1.0], "100 to 150": [12.6, 0.377, 18.1, 0.27, 1.5], "150 to 200": [9.6, 0.33, 11.7, 0.29, 2.6], "200 to 250": [7.3, 0.201, 5.3, 0.28, 6.1], "250 to 300": [4.7, 0.217, 3.5, 0.24, 10.3], "300 to 350": [5.3, 0.285, 4.9, 0.25, 16.9], "350 to 400": [6.0, 0.329, 5.9, 0.28, 15.8], "400 to 450": [6.6, 0.342, 6.3, 0.3, 11.3], "450 to 500": [7.0, 0.332, 6.0, 0.29, 10.1], "500 to 550": [6.8, 0.299, 4.8, 0.28, 7.9], "550 to 600": [5.9, 0.292, 3.7, 0.28, 6.4], "600 to 650": [4.4, 0.288, 2.5, 0.25, 3.7], "650 to 700": [3.5, 0.303, 1.8, 0.24, 1.8], "700 to 750": [3.4, 0.249, 1.3, 0.21, 1.9], "750 to 800": [2.6, 0.167, 0.6, 0.13, 1.3], "800 to 850": [1.5, 0.075, 0.1, 0.07, 0.7], "850 to 900": [0.4, 0.019, 0.0, 0.03, 0.3], "950 to 1000": [0.1, 0.009, 0.0, 0.02, 0.1]}}, "dielectric_response": {"method": "Perturbation theory in r²SCAN+rVV10 by our DFT code, on a shifted 2×2×2 mesh, with the ions' part from the harmonic modes at Γ. One soft mode can dominate that part in a cell, so these are medians over every cell.", "known_error": "These weren't themselves checked against measurements. In 356 oxide cells both constants were a median 2% above those of a method in VASP, whose static constant erred by about 25% against measured oxides. That one was 1.6 to 1.8 times too high for five of nine films with much La or Zr, and only 0.4 to 0.6 of the four highest measured constants, those of Nb₂O₅, SrTa₂O₆, LaLuO₃ and a bismuth borate.", "electronic_dielectric_constant": 6.02, "static_dielectric_constant": 28.6, "mean_born_charges_e": {"Hf": 4.86, "Lu": 3.79, "N": -3.35, "O": -2.74}}, "notes_on_the_results": {"remarks": ["1 of the 6 melts showed Bragg peaks at first, and ended amorphous only when cooled again, faster."]}, "run_times": ["r²SCAN+rVV10 relaxation, perturbation theory with a field and Allen–Feldman sums in our DFT code, 6 runs (99 to 104 atoms): 904 to 1,130 s each on 16 vCPUs (AMD EPYC)."]}